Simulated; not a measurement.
{"material": "Ag(111) on TiSi(001) (FeB structure)", "family": "metal films on silicides and a germanide", "design": {"metal": "Ag(111)", "substrate": "TiSi(001)"}, "interface": "Ag(111) on TiSi(001) (FeB structure)", "metal_structure": "fcc", "model": "A clean film on a clean face, at 0 K. It is strained to a common cell with at least six of its atoms to a layer, and never to a smaller one or a multiple of that, even where the two lattices match, so it usually meets the face at many different sites. The work of adhesion is the work to part them, or twice the metal's surface energy if that is less. The contact angle follows from it by the Young–Dupré equation.", "method": "r²SCAN+rVV10 with PAW at 450 eV, in the DFT code. The learned potential PET-MAD searched for the face's reconstruction and the film's placing, and DFT relaxed the lowest that it found, with the ceramic's lower half held and the film's outer layers rigid. There is no dipole correction. Each material's crystal and surface energy, and an insulator's band edges, were calculated once beforehand, and aren't among this design's timed runs.", "check_against_measurements": {"summary": "No measurement of wetting was found for these crystals, so the values are unchecked. On insulating oxides and halides, the same method's changes were 0.73 J/m² off, against 0.84 for predicting none.", "properties": {}}, "known_limit": "The work to part is the strained film's, while the metal's surface energy is the unstrained one. The contact angle, the cap on the work of adhesion and any interface energy therefore mix the two, and may be biased where the strain changes the film's area by over 5%, as it does in this cell. The size of that bias wasn't calculated.", "work_of_adhesion_J_per_m2": 2.1, "work_to_part_J_per_m2": 2.1, "work_to_part_before_sides_relax_J_per_m2": 2.39, "work_to_part_by_PET_MAD_J_per_m2": 1.73, "given_back_as_sides_relax_J_per_m2": {"film": 0.22, "ceramic": 0.07}, "contact_angle_degrees": 46, "metal_surface_energy_J_per_m2": 1.24, "ceramic_surface_energy_mean_of_both_faces_J_per_m2": 2.23, "first_layer_above_highest_ceramic_atom_angstrom": 2.07, "first_layer_to_nearest_ceramic_atom": {"Ag–Ti": {"least_angstrom": 2.7, "mean_angstrom": 2.97, "film_atoms": 7, "film_atoms_near_the_least": 5, "near_means_within_angstrom": 0.35}, "Ag–Si": {"least_angstrom": 2.53, "mean_angstrom": 2.89, "film_atoms": 7, "film_atoms_near_the_least": 5, "near_means_within_angstrom": 0.35}}, "in_the_top_angstrom_of_a_cell_of_the_bare_face": "2 Si and 1 Ti", "area_angstrom2": 47.1, "film_principal_strains": [-0.017, -0.0485], "angle_as_laid_between_film_shortest_in_plane_bond_and_face_shortest_repeat_degrees": 19.7, "k_mesh": [4, 4, 1], "crystals": ["TiSi is indexed in Pnma, with a = 6.490 Å, b = 3.627 Å, c = 4.982 Å, as DFT relaxed it. It started from the Materials Project's entry mp-7092, which PET-MAD relaxed first."], "structure_relaxed_by_PET_MAD": {"cell_angstrom": [[0.0, -7.255, 0.0], [6.49, -3.627, 0.0], [0.0, 0.0, 29.122]], "elements": ["Ti", "Ti", "Si", "Si", "Si", "Si", "Ti", "Ti", "Ti", "Ti", "Si", "Si", "Si", "Si", "Ti", "Ti", "Ti", "Ti", "Si", "Si", "Si", "Si", "Ti", "Ti", "Ti", "Ti", "Si", "Si", "Si", "Si", "Ti", "Ti", "Ag", "Ag", "Ag", "Ag", "Ag", "Ag", "Ag", "Ag", "Ag", "Ag", "Ag", "Ag", "Ag", "Ag", "Ag", "Ag", "Ag", "Ag", "Ag", "Ag", "Ag", "Ag", "Ag", "Ag", "Ag", "Ag", "Ag", "Ag"], "positions_angstrom": [[1.358, -6.347, 5.613], [1.358, -2.719, 5.613], [3.041, -4.533, 5.5], [3.041, -8.161, 5.5], [6.218, -4.533, 6.439], [6.218, -8.161, 6.439], [4.352, -6.347, 6.701], [4.352, -2.72, 6.701], [2.085, -4.534, 7.97], [2.085, -8.161, 7.97], [0.266, -6.348, 8.013], [0.266, -2.72, 8.013], [3.531, -6.348, 9.078], [3.531, -2.72, 9.078], [5.349, -4.534, 9.159], [5.349, -8.162, 9.159], [1.158, -6.347, 10.452], [1.144, -2.723, 10.447], [2.966, -4.533, 10.528], [2.96, -8.163, 10.535], [6.217, -4.508, 11.582], [6.217, -8.187, 11.586], [4.404, -6.35, 11.67], [4.388, -2.72, 11.685], [2.126, -4.537, 12.941], [2.12, -8.165, 12.968], [0.342, -6.348, 13.163], [0.285, -2.72, 12.992], [3.475, -6.343, 14.139], [3.478, -2.717, 14.136], [5.258, -4.538, 14.031], [5.277, -8.144, 14.053], [5.028, -5.993, 16.429], [4.208, -3.31, 16.505], [3.128, -8.065, 16.204], [2.266, -5.283, 16.221], [7.63, -6.441, 15.407], [6.933, -11.107, 16.258], [6.088, -8.506, 16.62], [4.744, -7.504, 18.865], [3.839, -4.908, 18.836], [2.894, -2.297, 18.784], [1.986, -6.972, 18.689], [7.591, -8.007, 18.862], [6.638, -5.445, 18.716], [5.713, -10.112, 18.896], [4.434, -9.095, 21.269], [3.507, -6.504, 21.269], [2.58, -3.913, 21.269], [1.653, -1.322, 21.269], [7.216, -9.613, 21.269], [6.289, -7.022, 21.269], [5.362, -4.431, 21.269], [5.052, -5.986, 23.622], [4.125, -3.395, 23.622], [3.198, -8.058, 23.622], [2.271, -5.468, 23.622], [7.834, -6.504, 23.622], [6.907, -11.168, 23.622], [5.98, -8.577, 23.622]]}, "structure_relaxed_by_DFT": {"cell_angstrom": [[0.0, -7.255, 0.0], [6.49, -3.627, 0.0], [0.0, 0.0, 29.122]], "elements": ["Ti", "Ti", "Si", "Si", "Si", "Si", "Ti", "Ti", "Ti", "Ti", "Si", "Si", "Si", "Si", "Ti", "Ti", "Ti", "Ti", "Si", "Si", "Si", "Si", "Ti", "Ti", "Ti", "Ti", "Si", "Si", "Si", "Si", "Ti", "Ti", "Ag", "Ag", "Ag", "Ag", "Ag", "Ag", "Ag", "Ag", "Ag", "Ag", "Ag", "Ag", "Ag", "Ag", "Ag", "Ag", "Ag", "Ag", "Ag", "Ag", "Ag", "Ag", "Ag", "Ag", "Ag", "Ag", "Ag", "Ag"], "positions_angstrom": [[1.358, -6.347, 5.613], [1.358, -2.719, 5.613], [3.041, -4.533, 5.5], [3.041, -8.161, 5.5], [6.218, -4.533, 6.439], [6.218, -8.161, 6.439], [4.352, -6.347, 6.701], [4.352, -2.72, 6.701], [2.085, -4.534, 7.97], [2.085, -8.161, 7.97], [0.266, -6.348, 8.013], [0.266, -2.72, 8.013], [3.531, -6.348, 9.078], [3.531, -2.72, 9.078], [5.349, -4.534, 9.159], [5.349, -8.162, 9.159], [1.15, -6.345, 10.464], [1.141, -2.717, 10.46], [2.967, -4.532, 10.537], [2.962, -8.161, 10.542], [6.211, -4.506, 11.58], [6.215, -8.181, 11.581], [4.396, -6.347, 11.661], [4.38, -2.717, 11.679], [2.117, -4.533, 12.936], [2.112, -8.154, 12.951], [0.302, -6.34, 13.163], [0.254, -2.716, 13.008], [3.459, -6.337, 14.143], [3.463, -2.707, 14.138], [5.226, -4.524, 14.033], [5.245, -8.143, 14.048], [5.048, -6.002, 16.395], [4.223, -3.29, 16.481], [3.13, -8.052, 16.167], [2.297, -5.277, 16.231], [7.655, -6.444, 15.365], [6.943, -11.124, 16.26], [6.118, -8.505, 16.578], [4.759, -7.524, 18.814], [3.86, -4.917, 18.777], [2.909, -2.304, 18.738], [2.004, -6.98, 18.664], [7.613, -8.015, 18.808], [6.654, -5.458, 18.679], [5.731, -10.123, 18.843], [4.436, -9.097, 21.183], [3.509, -6.506, 21.183], [2.582, -3.915, 21.183], [1.654, -1.324, 21.183], [7.218, -9.615, 21.183], [6.29, -7.024, 21.183], [5.363, -4.433, 21.183], [5.054, -5.988, 23.536], [4.127, -3.397, 23.536], [3.2, -8.061, 23.536], [2.272, -5.47, 23.536], [7.836, -6.506, 23.536], [6.908, -11.17, 23.536], [5.981, -8.579, 23.536]]}, "run_times": ["search of a film's placings with PET-MAD (60 atoms): 63 s on 16 vCPUs (AMD EPYC).", "r²SCAN+rVV10 relaxation of a slab, 5 runs (28 to 60 atoms): 59 to 213 s each on 16 vCPUs (AMD EPYC, Intel Xeon)."]}